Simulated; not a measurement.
{"formula": "MgZr3Tc2", "space_group": "P4/mmm", "property": "optical response and colour of a metal", "method": {"name": "r²SCAN", "program": "dft", "known_error": "In our tests on 21 metals, its reflectance near 633 nm missed the measured one by 4 percentage points in the median, but by 19 to 28 in copper, TiN and AuAl₂, and in an earlier test by 38 in VN."}, "notes": ["The spectrum is that of independent particles, without local fields or spin–orbit coupling. The free electrons' damping isn't calculated, but taken as 0.1 eV. The transitions between bands are smeared by 0.1 eV, and their lifetimes, which would smooth peaks and dips, are left out.", "A reflectance is a flat surface's at normal incidence, and the colour is that of its mirror reflection in daylight. They and ε are means over polarisations. The film is free-standing and has that mean ε, and the sunlight is AM1.5G. The sphere is far smaller than the wavelength, and a value for a range is a mean over photon energy. The dip is the lowest clear local minimum from 390 to 750 nm, and its place is only rough.", "The lowest plasmon is taken as the first energy at which ε₁ rises through zero with an ε₂ under 2, or under 5 if that zero is sharp. The strongest peak of energy loss can lie far higher. Over 8 eV ε₁ often grazes zero, so the plasmon can be many eV wide, and another zero could have counted. Its energy hasn't been tested against measurement."], "values": {"unscreened_plasma_energy_of_free_electrons_eV": 3.91, "least_unscreened_plasma_energy_over_polarisations_eV": 3.76, "polarisation_of_plasmon_and_onset": "none, as they are those of the mean ε", "lowest_plasmon_eV": 12.26, "interband_onset_eV": null, "reflectance_percent": {"450 nm": 54, "550 nm": 51, "633 nm": 54, "650 nm": 53}, "permittivity_at_633_nm": {"ε1": 9.1, "ε2": 26}, "dip_in_reflectance": {"wavelength_nm": 520, "reflectance_percent": 50}, "interband_ε2": {"0.5 eV": 52, "0.75 eV": 25, "1 eV": 20, "1.25 eV": 20, "1.5 eV": 23, "2 eV": 26, "3 eV": 23, "5 eV": 11}, "colour_CIELAB": {"L*": 77, "a*": 3, "b*": -1, "C*": 4}, "sunlight_absorbed_by_an_opaque_piece_percent": 45, "daylight_through_a_10_nm_film_percent": 19, "width_of_hyperbolic_range_eV": 0.0, "absorption_of_a_small_sphere_in_water_um2_per_um3": {"400 to 700 nm": 9.7, "700 to 1350 nm": 4.9}, "mean_interband_ε2_from_800_to_2500_nm": 25}, "structure": {"cell": {"a": 3.327, "c": 10.561}, "sites": [["Mg", "1a", 0, 0, 0], ["Zr", "1d", 0.5, 0.5, 0.5], ["Zr", "2h", 0.5, 0.5, 0.2003], ["Tc", "2g", 0, 0, 0.3392]], "relaxed_in": "r²SCAN", "starting_structure": "a calculated one from the Alexandria database"}, "ground_state": {"method": "r²SCAN", "program": "dft", "energy_above_hull_meV_per_atom": 0, "magnetic_order": "none"}, "notes_on_the_results": {"notes": ["The free electrons' plasma energy is 3.91 eV (4.0 across c and 3.8 along c). The mean ε₁ first rises through zero at 0.96 eV, but with an ε₂ of 22 that is too damped to count as a plasmon. The lowest zero that is sharp, or has little loss, is the plasmon at 12.26 eV.", "Up to 8 eV, the mean ε₂ of the transitions between bands has a local peak of 26 at 2.0 eV. It is already over 1 at 0.3 eV, the lowest energy that is looked at, so no onset is given. A clear window, in which it stays under 1 just above the plasmon, is looked for only where the plasmon lies under 5 eV.", "The absorption of a small sphere of it in water has no strong, clear peak between 0.5 and 5 eV, but rises to 45 μm² per μm³ by 5 eV. The sphere's plasmon needs ε₁ near −3.5 and a small ε₂.", "From 3.11 eV to 3.43 eV, ε₁ is negative for one polarisation and positive for another, and that is the widest of several such stretches. But to count as hyperbolic it has to be larger in size than ε₂ in both, and no such range is 0.05 eV wide. Within that stretch it comes nearest at 3.24 eV, where ε is −0.59 + 21i across c and 0.90 + 21i along c."]}, "run_times": {"this_property": ["r²SCAN single point with independent-particle optics (6 atoms, 486 k-points, 99 bands, k·p interpolation between the k-points): 40 s on 4 vCPUs (AMD EPYC 9R45)."]}}